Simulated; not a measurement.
{"formula": "KPt5Ge2", "space_group": "Immm", "property": "Bader charges", "method": {"name": "r²SCAN, with Bader's analysis of the density", "program": "our DFT code", "known_error": "In our tests on over 100 crystals, our DFT code's and VASP's mean charges of an element differed by 0.01 e in the median, and by about 0.3 e at most, in perchlorates, where our DFT code's match a calculation with all the electrons."}, "notes": ["A Bader charge is not an oxidation state: in a salt it's usually smaller, and in an alloy it also counts how the atoms share the space.", "Our own script averages the atoms' charges, and gives any maximum of the density on a bond between two like atoms of a non-metal or metalloid to those atoms.", "Electrons between the atoms, as in an electride, count as an atom's unless the density has a maximum there.", "The values leave out spin–orbit coupling."], "structure": {"cell": {"a": 3.959, "b": 7.245, "c": 9.888}, "sites": [["K", "2a", 0, 0, 0], ["Pt", "2d", 0.5, 0, 0.5], ["Pt", "8l", 0, 0.1923, 0.3492], ["Ge", "4j", 0.5, 0, 0.2513]], "relaxed_in": "r²SCAN", "starting_structure": "a calculated one from the Open Quantum Materials Database"}, "values": {"mean_charges_e": {"K": 0.74, "Pt": -0.43, "Ge": 0.71}, "mean_basin_volumes_Å3": {"K": 16.5, "Pt": 19.9, "Ge": 12.9}}, "ground_state": {"method": "r²SCAN", "program": "our DFT code", "energy_above_hull_meV_per_atom": 1, "magnetic_order": "none"}, "run_times": {"this_property": ["Our DFT code, r²SCAN single point with Bader charges (8 atoms, 640 k-points): 44 s on 4 vCPUs (Intel Xeon)."]}}